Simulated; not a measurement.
{"title": "Diffusion of Ti through NbC, by Nb vacancies", "series": ["Guests in NbC, on the Nb site", "Ti in conducting carbides, on a metal's site"], "method": "Plane-wave PAW DFT in our DFT code, in a neutral periodic cell of the ideal crystal, of fixed size, at 0 K, with no zero-point energy or spin–orbit coupling. The learned potential PET-OMat-S 1.0 proposed starting structures, and gives none of the values. r²SCAN relaxed them with quicker settings: a 2×2×2 k-mesh, a smearing of 0.2 eV, coarser grids, larger cores for a host's late metals, and plane waves that fade out around 390 eV. r²SCAN's energies are single points at those structures, on a 5×5×5 mesh (interpolated from a coarser one) with that cutoff at 390 eV and a search for lower electronic and magnetic states, and are extrapolated from a smearing of 0.1 eV to none. PBEsol, RPBE and optB86b-vdW gave single points on the coarse mesh, with spin only where r²SCAN has moments and with those structures stretched to each one's own lattice, and take r²SCAN's correction for the mesh. HSE06 did likewise at r²SCAN's lattice, for r²SCAN's lowest form and highest saddle alone, though a hybrid on so coarse a mesh is unreliable in a conductor.", "search": "The potential found 27 forms and tried 151 paths between them. r²SCAN then made 19 relaxations, screened the saddles that could matter by single points, and made 10 climbing-image elastic bands, from bent starts. No saddle's vibrations were calculated. The search allows one vacancy, within 5.8 Å of the guest, and at most one host atom on a wrong site, so it leaves out clusters of vacancies. This is diffusion through the perfect lattice, while in a real film grain boundaries are often much faster.", "definitions": "The migration barrier is the highest saddle of the lowest path found on which the guest can travel without end, over the defect's lowest form. The pair has to travel as a whole, so the vacancy must also get round the guest, or leave it and come back. A binding energy is positive where the two attract. The activation energies are the highest saddle over the lone guest on its site, with and without the cost of making the vacancy, and hold at low temperature while few guests are paired. But where a vacancy costs less than the binding energy, most guests on these sites are paired in equilibrium, so the one with equilibrium vacancies counts from the pair, and equals the migration barrier. Clusters aren't allowed for. A guest that prefers another sort of site has to pay that difference too. A removed host atom goes to a reservoir at either of two limits. Each is where the host meets that pure element (body-centred cubic Nb; diamond) or, if that comes first, where the other element's vacancies cost nothing. Each method has its own limits, which are named as in r²SCAN. These are outer bounds, which ignore antisites, the host's other compounds and any that the guest would form. A relaxation volume is by how much the defect would swell a free crystal, and directions are on the conventional cell's three axes.", "known_errors": "Against measurements, the main method's activation energies with equilibrium vacancies, taken at a pure element's chemical potential or midway between the two and not at these records' narrower limits, were 51% off on average (2.25 eV, and at worst 101% too high, for Mo in MoSi₂) for 10 cases in TiC, ZrC, NbC, NiAl, MoSi₂, TiSi₂, CoSi₂ and TiN, and 9 were too high. That misses our mark for the values. The other functionals erred alike. The cell's size and the search's limits explain a part. The rest, which wasn't tested, is probably that real samples are off stoichiometry, and diffuse by clusters of defects or along boundaries. So diffusion in a real film may be many decades faster. The barrier wasn't checked apart from the other terms. In tests, a final mesh 1.6 times as dense moved 9 barriers by 0.01 eV on average (0.4% of their size, and 0.03 eV at most), and 21 vacancies' formation energies by 0.03 eV on average (1.4% of their size, and 0.13 eV at most). Cells of twice the size moved 14 barriers by 0.09 eV on average (3.0% of their size, and 0.39 eV at most), and 12 vacancies' formation energies by 0.07 eV on average (2.3% of their size, and 0.29 eV at most). VASP in our DFT code's place moved 7 barriers by 0.01 eV on average (0.3% of their size, and 0.02 eV at most), and 4 vacancies' formation energies by 0.01 eV on average (0.3% of their size, and 0.02 eV at most). The search can miss a lower path or form. Of 53 routes that a test searched again, twice as hard and with other potentials, 4 ended with a saddle or a resting form over 0.1 eV lower, and 2 with one that much higher, by up to 23% of the barrier. Binding energies are less sure in proportion. The denser mesh moved 7 of them by 0.03 eV on average (9% of their size, and 0.06 eV at most), and the larger cells moved 10 by 0.04 eV (10%, and 0.14 eV at most).", "host": {"name": "NbC", "structure": "rock salt", "space_group": "Fm-3m (225)", "r²SCAN lattice constants, Å": [4.482, 4.482, 4.482], "r²SCAN bulk modulus, GPa": 311, "supercell": "128 sites, at least 12.68 Å from their images", "formation energy, eV per atom": {"r²SCAN": -0.69, "PBEsol": -0.63, "RPBE": -0.61, "optB86b-vdW": -0.65}, "r²SCAN mean Bader charges, e": {"Nb": 1.85, "C": -1.85}, "r²SCAN chemical potentials, in eV from the pure elements'": {"Nb-rich (where C vacancies cost nothing)": {"Nb": -1.32, "C": -0.06}, "C-rich": {"Nb": -1.38, "C": 0.0}}}, "values": {"migration barrier, eV": {"r²SCAN": 4.94, "PBEsol": 5.26, "RPBE": 4.82, "optB86b-vdW": 5.09, "HSE06": 4.96}, "vacancy's formation energy, eV": {"against pure Nb": {"r²SCAN": 4.43, "PBEsol": 4.94, "RPBE": 4.22, "optB86b-vdW": 4.68}, "Nb-rich (where C vacancies cost nothing)": {"r²SCAN": 3.11, "optB86b-vdW": 3.5}, "C-rich": {"r²SCAN": 3.04, "optB86b-vdW": 3.38}}, "activation energy with equilibrium vacancies, eV": {"Nb-rich (where C vacancies cost nothing)": {"r²SCAN": 8.1, "optB86b-vdW": 8.65}, "C-rich": {"r²SCAN": 8.04, "optB86b-vdW": 8.53}}, "binding energy of the lowest pair, eV": {"r²SCAN": -0.06, "PBEsol": -0.06, "RPBE": -0.06, "optB86b-vdW": -0.06}, "activation energy at a fixed concentration of vacancies, eV": {"r²SCAN": 4.99, "PBEsol": 5.32, "RPBE": 4.88, "optB86b-vdW": 5.15}, "r²SCAN binding energy of a pair 5.49 Å apart, eV": -0.06, "the path's highest hop that moves the guest": {"in which": "the guest moves 3.05 Å", "its top over the lowest pair, eV": {"r²SCAN": 4.34, "PBEsol": 4.58, "RPBE": 4.18, "optB86b-vdW": 4.46}}, "directions": "That barrier is for travel in all three dimensions.", "agreement": "r²SCAN, PBEsol, RPBE and optB86b-vdW put the migration barrier from 4.82 to 5.26 eV, a spread of 9% of r²SCAN's value."}, "rates": {"about": "Each is log₁₀ of a rate in s⁻¹, as ν exp(−E/kT) with that functional's energy. ν is 5.1 THz, the frequency in a sine-shaped well of the limiting hop's r²SCAN height, length and mass. That leaves out the entropy and the number of equivalent hops, which can add two or more decades, and an error of 0.1 eV is 0.75 decades at 400 °C.", "one pair's passages over the highest saddle": {"100 °C": {"r²SCAN": -54.0, "PBEsol": -58.4, "RPBE": -52.4, "optB86b-vdW": -56.1}, "400 °C": {"r²SCAN": -24.3, "PBEsol": -26.7, "RPBE": -23.4, "optB86b-vdW": -25.4}, "800 °C": {"r²SCAN": -10.5, "PBEsol": -12.0, "RPBE": -9.9, "optB86b-vdW": -11.2}}}, "the lowest form, in r²SCAN": {"form": "The guest is on a site of Nb, 0.01 Å from its centre. Empty site: Nb (5.5 Å from the guest).", "guest's nearest atoms' distances, Å": {"C": [2.21, 2.21, 2.21, 2.22, 2.22, 2.22]}, "guest's Bader charge, e": 1.77, "guest's Bader volume, Å³": 8.1, "guest's moment, μB": 0.0, "relaxation volume, Å³": -5.1, "atoms around the guest (x y z from it, Å)": "C 0.00 0.00 2.21; C 0.00 2.21 -0.01; C 2.21 0.00 -0.01; C -2.22 0.00 -0.01; C 0.00 -2.22 -0.01; C -0.01 -0.01 -2.22; Nb -2.22 -0.01 2.22; Nb -0.01 -2.22 2.22; Nb -2.23 -2.23 -0.02; Nb -2.24 2.22 -0.01; Nb 2.22 -2.24 -0.01; Nb 2.23 2.23 -0.06; Nb 0.01 2.22 -2.25; Nb -2.23 -0.01 -2.24; Nb 2.22 0.01 -2.25; Nb -0.01 -2.23 -2.24; Nb 0.05 2.22 2.27; Nb 2.22 0.05 2.27"}, "the highest saddle, in r²SCAN": {"on a hop in which": "an atom of Nb moves 3.01 Å", "that atom's nearest atoms' distances, Å": {"C": [1.97, 1.99, 2.22, 2.24]}, "guest's nearest atoms' distances, Å": {"C": [2.1, 2.12, 2.12, 2.28, 2.29, 2.42], "Nb": [2.63]}, "guest's Bader charge, e": 1.69, "guest's Bader volume, Å³": 8.1, "guest's moment, μB": 0.0, "relaxation volume, Å³": 2.5, "atoms around the guest (x y z from it, Å)": "C -0.12 -2.09 0.13; C -0.12 0.13 -2.11; C 2.11 0.13 0.13; C -2.26 0.25 0.24; C -0.23 0.24 2.27; C 0.11 2.42 -0.10; Nb -1.23 1.95 1.27; Nb 2.12 0.12 -2.11; Nb 2.13 -2.11 0.13; Nb -0.13 -2.13 -2.13; Nb -2.35 0.23 -2.08; Nb -2.37 -2.07 0.14; Nb -0.12 -2.06 2.38; Nb 2.09 0.22 2.36; Nb 2.16 2.38 0.17; Nb -0.16 2.41 -2.15"}, "path": {"about": "Energies here are r²SCAN's with the quicker settings, over form A, which is the lowest with the final ones. These hops can be repeated without end, and each round advances the guest by 1.58 Å along [1 0 1] on average.", "forms": {"A": {"energy, eV": 0.0, "form": "The guest is on a site of Nb, 0.01 Å from its centre. Empty site: Nb (5.5 Å from the guest)."}, "B": {"energy, eV": 0.18, "form": "The guest is on a site of Nb, 0.06 Å from its centre. Empty site: Nb (3.1 Å from the guest)."}}, "hops": [{"from": "B", "to": "B", "in which": "the guest moves 3.05 Å", "top, eV": 4.22}, {"from": "B", "to": "B", "in which": "an atom of Nb moves 3.01 Å", "top, eV": 4.79}]}, "notes_on_the_results": {"doubts": ["In PBEsol and RPBE, unlike r²SCAN, this ideal crystal would gain by forming vacancies or its elements at any chemical potentials, so they have no values at the limits. In PBEsol that may come only from a slight distortion of the perfect supercell."]}, "run_times": ["r²SCAN relaxation of the perfect supercell, in our DFT code (128 atoms): 99 s on 16 vCPUs (AMD EPYC).", "r²SCAN single points at the full cutoff, on the fine mesh with a search for lower electronic states, and on the coarse mesh, in our DFT code, 2 runs (127 to 128 atoms): 658 to 736 s each on 16 vCPUs (AMD EPYC).", "single points in PBEsol, RPBE, optB86b-vdW, in our DFT code, 2 runs (127 to 128 atoms): 96 s each on 8 vCPUs (AMD EPYC).", "relaxations of a reference crystal or molecule in each functional, in our DFT code, 8 runs (1 to 8 atoms): 4 to 12 s each on 8 vCPUs (AMD EPYC).", "a search for forms and paths with the learned potential PET-OMat-S 1.0, which only proposes structures (127 atoms): 2,628 s on 8 vCPUs (AMD EPYC).", "a stretch of the search for the lowest path, which is many r²SCAN relaxations and elastic bands, in our DFT code (127 atoms): 233 s on one H100.", "r²SCAN single points at the full cutoff, on the fine mesh with a search for lower electronic states, and on the coarse mesh, in our DFT code, 5 runs (127 to 128 atoms): 27 to 40 s each on one H100.", "single points in PBEsol, RPBE, optB86b-vdW, in our DFT code, 2 runs (127 to 128 atoms): 14 to 35 s each on one H100.", "single points in HSE06, in our DFT code (127 atoms): 51 s on one H100.", "a search for single sites' forms with the learned potential PET-OMat-S 1.0, which only proposes structures, 2 runs (127 to 128 atoms): 87 to 439 s each on 4 vCPUs (AMD EPYC, Intel Xeon).", "r²SCAN relaxations of one site, in our DFT code, 2 runs (127 to 128 atoms): 219 to 807 s each on 8 vCPUs (AMD EPYC)."]}